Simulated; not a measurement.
{"formula": "Sn4GeSe6", "space_group": "Cc", "property": "refractive index and optical absorption", "method": {"name": "r²SCAN+rVV10 by independent particles, moved to HSE06's gap, without excitons, local fields, phonons or spin–orbit coupling", "program": "dft", "known_error": "In our tests on 54 crystals with direct gaps over 1.2 eV, it missed the refractive index measured below the gap by 3% on average, while Abbe numbers were about a quarter too high, and absorption near the edge was often only half the measured."}, "notes": ["The onsets share the error of HSE06's gap. In our tests on 150 semiconductors to which it gave 1 to 4 eV, HSE06 missed the measured gap by 0.3 eV on average, and was up to about 1 eV too narrow in ionic ones.", "Coordinates of k are in the reciprocal axes of the conventional cell."], "caution": "Some of these results are doubtful; see the notes after them.", "structure": {"cell": {"a": 17.235, "b": 7.024, "c": 13.089, "beta": 121.99}, "sites": [["Sn", "4a", 0, 0.0887, 0], ["Sn", "4a", 0.0021, 0.3666, 0.2712], ["Sn", "4a", 0.1756, 0.1656, 0.7965], ["Sn", "4a", 0.3183, 0.2919, 0.1978], ["Ge", "4a", 0.2515, 0.2339, 0.5793], ["Se", "4a", 0.0197, 0.2426, 0.8204], ["Se", "4a", 0.0912, 0.25, 0.5125], ["Se", "4a", 0.146, 0.2043, 0.2083], ["Se", "4a", 0.2843, 0.4983, 0.5037], ["Se", "4a", 0.3055, 0.0321, 0.0262], ["Se", "4a", 0.3461, 0.2341, 0.792]], "relaxed_in": "r²SCAN+rVV10", "starting_structure": "a calculated one from the Alexandria database"}, "values": {"refractive_index_at_long_wavelengths": 3.31, "electronic_permittivity": 11.0, "refractive_index_at_589_nm": 3.74, "refractive_index_at_589_nm_by_polarisation": {"along a": 4.05, "along b": 3.56, "perpendicular to the ab plane": 3.82}, "birefringence_at_long_wavelengths": 0.595, "birefringence_at_589_nm": 0.494, "abbe_number": null, "onset_of_direct_absorption_at_1_per_μm_eV": 1.25, "onset_above_band_gap_eV": 0.12, "onset_of_direct_absorption_at_10_per_μm_eV": 1.81, "direct_absorption_at_589_nm_per_μm": 28, "efficiency_of_an_ideal_solar_cell_0.5_μm_thick_by_direct_absorption_percent": 29.1}, "ground_state": {"method": "r²SCAN+rVV10", "program": "dft", "energy_above_hull_meV_per_atom": 110, "magnetic_order": "none"}, "notes_on_the_results": {"notes": ["Every transition is moved up by 0.33 eV, which makes the least direct gap 1.19 eV, as in HSE06. The band gap in HSE06 is 1.13 eV, and without phonons nothing is absorbed between the two.", "The transition across r²SCAN+rVV10's least direct gap, at a point near k = (0.48, 0, −0.35), is weak: its Kane energy 2|p|²/m is 0.43 eV, as a mean over polarisations. The first transition at that point whose mean Kane energy is 1 eV or more lies 0.62 eV higher.", "Some polarisation reaches 1 per μm at 1.20 eV, and at 1.37 eV all of them do, a spread of 0.16 eV. The first polarisation lies at 27° from c and the last along b, 90° apart.", "Up to 8 eV, the mean ε₂, smoothed by 0.1 eV, has peaks of 9.1 at 2.1 eV and 13 at 4.5 eV.", "Light of 589 nm lies above the direct gap, so the index there is the real part of a complex one, which we haven't tested and which can change fast with the wavelength. The mean index doesn't rise from 656 nm to 486, where it is 4.22 and 3.61, so it has no Abbe number.", "Sunlight (AM1.5G) offers 43.5 mA/cm² above the band gap of 1.13 eV, of which a film 500 nm thick on a mirror, with no reflection at its front, absorbs 38.0 by direct transitions. With only the radiative loss of a perfect absorber with that gap, a film's efficiency would be 29.1%.", "Spin–orbit coupling, which is left out, narrows the least direct gap by 0.09 eV, and may move the onsets by as much.", "The remaining notes are on the crystal's structure and ground state.", "The crystal's relaxation moved far from the starting structure.", "At its size, the gap in r²SCAN+rVV10 is typically 20 to 40% too narrow, by our tests, and can be under half the real one."]}, "run_times": {"this_property": ["HSE06 single point with band energies (22 atoms, 24 k-points, bands at 6 k-points): 2.4 min on 32 vCPUs (Intel Xeon).", "r²SCAN+rVV10 single point with independent-particle optics (22 atoms, 60 k-points, 283 bands, k·p interpolation between the k-points): 3.4 min on 16 vCPUs (Intel Xeon).", "r²SCAN+rVV10 single point with independent-particle optics (22 atoms, 60 k-points, 1 k-point for the optics, 35 empty bands): 1.8 min on 16 vCPUs (Intel Xeon).", "Together these used 2.7 vCPU-hours."]}}